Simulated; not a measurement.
{"formula": "CuAsS2", "space_group": "R-3", "property": "electric field gradients and quadrupole couplings", "method": {"name": "r²SCAN", "program": "dft", "known_error": "In our tests on 74 crystals, 83 quadrupole couplings of various elements lay typically 10% from the measured ones, and within 25% four times in five, though small ones can be far off."}, "notes": ["The gradients are for atoms at rest. Vzz is the tensor's principal value of largest size. A coupling is the size of eQVzz/h, for the isotope's tabulated quadrupole moment Q (Stone, IAEA, INDC(NDS)-0833, 2021). A site's number counts its element's sites in the structure's order.", "The remaining notes are on the crystal's structure and ground state.", "r²SCAN puts Cu's and Ag's filled d levels too high, so such a compound's gap is typically 0.6 to 1.1 eV too narrow, and can close."], "caution": "The crystal's structure or ground state is in some doubt; see the notes after the results.", "values": {"sites": {"Cu": {"Vzz_1e21_V_per_m2": 10.2, "asymmetry": 0.11, "Vzz_axis": "at 83° to its shortest bond (to S)", "isotope": "63Cu", "quadrupole_coupling_size_MHz": 54.4, "highest_NQR_line_MHz": 27.2}, "As": {"Vzz_1e21_V_per_m2": -19.1, "asymmetry": 0.36, "isotope": "75As", "quadrupole_coupling_size_MHz": 144, "highest_NQR_line_MHz": 73.4}, "S1": {"Vzz_1e21_V_per_m2": 16.8, "asymmetry": 0.15, "isotope": "33S", "quadrupole_coupling_size_MHz": 28.2, "highest_NQR_line_MHz": 14.2}, "S2": {"Vzz_1e21_V_per_m2": -13.2, "asymmetry": 0.45, "isotope": "33S", "quadrupole_coupling_size_MHz": 22.2, "highest_NQR_line_MHz": 11.5}}}, "structure": {"cell": {"a": 13.941, "c": 9.139}, "sites": [["Cu", "18f", 0.0109, 0.2882, 0.2099], ["As", "18f", 0.0344, 0.1572, 0.8009], ["S", "18f", 0.0214, 0.429, 0.3441], ["S", "18f", 0.0348, 0.1605, 0.3259]], "relaxed_in": "r²SCAN", "starting_structure": "a calculated one from the Alexandria database"}, "ground_state": {"method": "r²SCAN", "program": "dft", "energy_above_hull_meV_per_atom": 106, "magnetic_order": "none"}, "notes_on_the_results": {"notes": ["Among the atoms of Cu, Vzz lies along 3 different directions.", "By Löwdin's projections, Cu's d orbitals hold 9.78 electrons, and dxy + dx²−y² − (dxz + dyz)/2 − dz² is −0.05, with z along the axis of Vzz. These counts move charge from anions to cations, so they compare only between sites with like neighbours, and to about 0.03 electron. A positive imbalance makes Vzz more positive, but uneven p orbitals, which aren't counted, often outweigh it.", "The remaining notes are on the crystal's structure and ground state.", "Another structure of this formula, one built by analogy with a form of CuSbS₂, in space group Pnma, lies 50 meV per atom below the crystal."]}, "run_times": {"this_property": ["r²SCAN single point with electric field gradients (24 atoms, 100 k-points): 19 s on 16 vCPUs (Intel Xeon).", "r²SCAN single point (24 atoms, 100 k-points): 17 s on 16 vCPUs (Intel Xeon).", "Together these used 9.6 vCPU-minutes."]}}